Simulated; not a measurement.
{"formula": "Mg8IrPd2", "space_group": "Immm", "property": "optical response and colour of a metal", "method": {"name": "r²SCAN", "program": "dft", "known_error": "In our tests on 21 metals, its reflectance near 633 nm missed the measured one by 4 percentage points in the median, but by 19 to 28 in copper, TiN and AuAl₂, and in an earlier test by 38 in VN."}, "notes": ["The spectrum is that of independent particles, without local fields or spin–orbit coupling. The free electrons' damping isn't calculated, but taken as 0.1 eV. The transitions between bands are smeared by 0.1 eV, and their lifetimes, which would smooth peaks and dips, are left out.", "A reflectance is a flat surface's at normal incidence, and the colour is that of its mirror reflection in daylight. They and ε are means over polarisations. The film is free-standing and has that mean ε, and the sunlight is AM1.5G. The sphere is far smaller than the wavelength, and a value for a range is a mean over photon energy.", "The lowest plasmon is taken as the first energy at which ε₁ rises through zero with an ε₂ under 2, or under 5 if that zero is sharp. The strongest peak of energy loss can lie far higher. Over 8 eV ε₁ often grazes zero, so the plasmon can be many eV wide, and another zero could have counted. Its energy hasn't been tested against measurement."], "structure": {"cell": {"a": 4.385, "b": 7.273, "c": 12.434}, "sites": [["Mg", "4g", 0, 0.3042, 0], ["Mg", "4i", 0, 0, 0.1409], ["Mg", "8l", 0, 0.2212, 0.3462], ["Ir", "2b", 0, 0.5, 0.5], ["Pd", "4j", 0.5, 0, 0.3048]], "relaxed_in": "r²SCAN", "starting_structure": "a calculated one from the Alexandria database"}, "values": {"unscreened_plasma_energy_of_free_electrons_eV": 5.2, "least_unscreened_plasma_energy_over_polarisations_eV": 4.09, "polarisation_of_plasmon_and_onset": "along b", "lowest_plasmon_eV": 11.99, "interband_onset_eV": null, "reflectance_percent": {"450 nm": 57, "550 nm": 59, "633 nm": 66, "650 nm": 67}, "permittivity_at_633_nm": {"ε1": -9.7, "ε2": 13}, "interband_ε2": {"0.5 eV": 55, "0.75 eV": 45, "1 eV": 38, "1.25 eV": 30, "1.5 eV": 21, "2 eV": 12, "3 eV": 9.4, "5 eV": 3.6}, "plasmonic_quality_−ε1/ε2_at_633_nm": 0.76, "colour_CIELAB": {"L*": 82, "a*": 4, "b*": 3, "C*": 5}, "sunlight_absorbed_by_an_opaque_piece_percent": 31, "daylight_through_a_10_nm_film_percent": 32, "width_of_hyperbolic_range_eV": 0.0, "absorption_of_a_small_sphere_in_water_um2_per_um3": {"400 to 700 nm": 22, "700 to 1350 nm": 4.0}, "mean_interband_ε2_from_800_to_2500_nm": 36}, "ground_state": {"method": "r²SCAN", "program": "dft", "energy_above_hull_meV_per_atom": 26, "magnetic_order": "none"}, "notes_on_the_results": {"notes": ["The free electrons' plasma energy is 5.20 eV (5.6 along a, 5.7 along b and 4.1 along c). The plasmon is given for light polarised along b, where the crystal conducts best. With the transitions between bands, the lowest plasmon lies at 11.99 eV, where that polarisation's ε₁ rises through zero and ε₂, with the free electrons' part, is 0.75.", "For light polarised along b, the ε₂ of the transitions between bands is already over 1 at 0.3 eV, the lowest energy that is looked at, so no onset is given. A clear window, in which it stays under 1 just above the plasmon, is looked for only where the plasmon lies under 5 eV.", "At 633 nm, by axis, ε is −12 + 11i along a, −8.9 + 11i along b and −7.7 + 16i along c. Depending on the polarisation, it reflects 72% along a, 65% along b and 61% along c, a contrast of 11 points.", "The absorption of a small sphere of it in water has no strong, clear peak between 0.5 and 5 eV, but rises to 144 μm² per μm³ by 5 eV. The sphere's plasmon needs ε₁ near −3.5 and a small ε₂.", "From 0.69 eV to 1.01 eV, ε₁ is negative for one polarisation and positive for another. But to count as hyperbolic it has to be larger in size than ε₂ in both, and no such range is 0.05 eV wide. Within that stretch it comes nearest at 0.92 eV, where ε is −41 + 47i along a, −46 + 32i along b and 3.2 + 49i along c.", "The remaining notes are on the crystal's structure and ground state.", "The crystal's relaxation began in space group C2/m with 11 atoms in the primitive cell, and ended within 0.03 Å of the higher symmetry of space group Immm."]}, "run_times": {"this_property": ["r²SCAN single point with independent-particle optics (11 atoms, 288 k-points, 144-point k-mesh for the optics, 143 bands, k·p interpolation between the k-points): 50 s on 16 vCPUs (AMD EPYC)."]}}